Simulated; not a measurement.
{"material": "amorphous Al₀.₅Ga₀.₅O₁.₂₉N₀.₁₄ on Si", "family": "amorphous insulators on silicon, germanium and other cubic channels", "design": {"channel": "Si", "host": "Ga", "guest": "Al", "share": 0.5, "nitrogen": 0.1}, "what": "one periodic stack of amorphous Al₀.₅Ga₀.₅O₁.₂₉N₀.₁₄ and Si(001), with two interfaces", "formula": "Al29Ga29N10O88Si88", "method": "A stack is periodic, with two abrupt interfaces on Si(001), and has no native oxide, interlayer, hydrogen or fixed charge. The insulator has just enough extra anions to take the electrons of the faces' cut bonds. The insulator was melted and quenched between the faces by the learned potential PET-MAD, with every mass set to 25 u, under restraints that keep the channel whole, its back bonds free of anions, the anions apart and the film unpolarised. Then r²SCAN relaxed it for up to about eight steps at one k-point, with the channel's inner planes held, and lined up the two sides by the potentials at their atoms. The insulator's edges are medians over 6 cells of the glass alone, which PET-MAD quenched and r²SCAN relaxed. They are from PBE0 with 1/ε∞ of exact exchange, in one snapshot of PET-MAD's zero-point and 300 K vibrations. The channel's edges are HSE06's at r²SCAN's lattice, with the valence edge raised as spin–orbit coupling raises r²SCAN's. The code is our DFT code, but for the channel's lattice and spin–orbit shift and the glass's ε∞, which are VASP's.", "check_against_measurements": {"summary": "This method failed its check, against internal photoemission from one group on 12 channels and photoemission from seven groups on silicon. Between channels, a change in the insulator's conduction edge over the channel's valence edge was 0.68 eV off (root mean square), where 0.5 was allowed and predicting no change gives 0.70. A change of insulator was 0.69 eV off for electrons, against 0.64, and 0.87 for holes, against 0.92. Without silica, both were about twice as far off as predicting no change. Against internal photoemission, the conduction edges of insulators other than silica lay 0.5 eV too low on silicon, on average, and 0.5 eV too high on germanium. Barriers for holes were 0.7 eV too high on average, and Al₂O₃'s and HfO₂'s on silicon 0.9 to 2.3 eV too high. Nine of the alloy channels weren't compared, SiGe among them. The channel's gap, which the barrier for electrons subtracts, is unchecked, as are the density, the permittivity and the bonds.", "properties": {}}, "caveats": ["The potential feels no long-range field, and it sets where the ions near the interface end up, and so the interface's dipole. Melting eight pairs again in r²SCAN moved their mean barriers by up to 0.7 eV, and the standard errors leave that out.", "A stack has a gap if r²SCAN gives it over 0.3 eV at its one k-point. The others are averaged in, and the mean is unsound if they are the majority.", "By our own rule, a cell is partly crystallised if its cations' strongest Bragg peak is over half a perfect crystal's. Glassy ones have 0.15 to 0.4 of it, and some lie between.", "The hybrid's gaps of these glasses can miss those of real films by about 2 eV either way. Silica's is 9.9 eV against a measured 8.9 (Afanas'ev and Stesmans, 2000)."], "against_photoemission": "This very pair wasn't compared. In the check's Al₂O₃ on Si, the insulator's conduction edge over the channel's valence edge is 1.37 eV below the median of 4 series of measurements (whose values span 0.6 eV), and the barrier for holes is 1.87 eV above the median of 6 series of measurements (whose values span 1.0 eV). In the check's Al₂Hf₂O₇ on Si, the insulator's conduction edge over the channel's valence edge is 0.76 eV below one group's measured value, and the barrier for holes is 1.77 eV above one group's measured value. In the check's AlLaO₃ on Si, the insulator's conduction edge over the channel's valence edge is within 0.1 eV of one group's measured value, and the barrier for holes is 0.36 eV above what follows from that group's gap of the insulator. Nitrogen moves the valence edge, and this design may miss by another amount.", "this_stack": {"electron_barrier_ev": null, "hole_barrier_ev": null, "r2scan_gap_at_one_k_point_ev": 0.161}, "mean_of_all_stacks": {"electron_barrier_ev": null, "hole_barrier_ev": null, "percent_with_a_gap": 30.0}, "partly_crystallised": false, "strongest_bragg_peak_of_the_cations": 0.221, "mean_atom_of_the_channel_faces": {"bonds_to_insulator_anions": 1.938, "bonds_to_insulator_cations": 0.0, "bonds_along_the_face": 0.0, "share_with_under_four_bonds": 0.062}, "largest_force_left_ev_angstrom": 0.124, "quench_ps": 14.4, "structure_from_learned_potential": {"lattice_angstrom": [[10.88, 0.0, 0.0], [0.0, 10.88, 0.0], [0.0, 0.0, 32.92]], "sites_fractional": [["Si", 0.0244, 0.0192, 0.4125], ["Si", 0.2416, 0.2235, 0.4076], ["Si", 0.0229, 0.5202, 0.404], ["Si", 0.2178, 0.7375, 0.4159], ["Si", 0.5196, 0.0171, 0.4154], ["Si", 0.7275, 0.2245, 0.4161], ["Si", 0.5131, 0.5339, 0.4222], ["Si", 0.7395, 0.7267, 0.4143], ["Si", 0.1363, 0.3741, 0.369], ["Si", 0.3836, 0.1169, 0.3695], ["Si", 0.1199, 0.8725, 0.3709], ["Si", 0.374, 0.6328, 0.3765], ["Si", 0.6195, 0.3803, 0.3786], ["Si", 0.8724, 0.1241, 0.3735], ["Si", 0.6282, 0.8724, 0.3746], ["Si", 0.8692, 0.6219, 0.3685], ["Si", 0.9984, 0.2506, 0.331], ["Si", 0.2503, 0.9959, 0.3301], ["Si", 0.996, 0.7499, 0.3295], ["Si", 0.2586, 0.5058, 0.3308], ["Si", 0.5028, 0.255, 0.3319], ["Si", 0.7504, 0.9978, 0.3316], ["Si", 0.499, 0.7526, 0.3324], ["Si", 0.7437, 0.4924, 0.3311], ["Si", 0.125, 0.125, 0.2892], ["Si", 0.375, 0.375, 0.2892], ["Si", 0.125, 0.625, 0.2892], ["Si", 0.375, 0.875, 0.2892], ["Si", 0.625, 0.125, 0.2892], ["Si", 0.875, 0.375, 0.2892], ["Si", 0.625, 0.625, 0.2892], ["Si", 0.875, 0.875, 0.2892], ["Si", 0.0, 0.0, 0.2479], ["Si", 0.25, 0.25, 0.2479], ["Si", 0.0, 0.5, 0.2479], ["Si", 0.25, 0.75, 0.2479], ["Si", 0.5, 0.0, 0.2479], ["Si", 0.75, 0.25, 0.2479], ["Si", 0.5, 0.5, 0.2479], ["Si", 0.75, 0.75, 0.2479], ["Si", 0.125, 0.375, 0.2065], ["Si", 0.375, 0.125, 0.2065], ["Si", 0.125, 0.875, 0.2065], ["Si", 0.375, 0.625, 0.2065], ["Si", 0.625, 0.375, 0.2065], ["Si", 0.875, 0.125, 0.2065], ["Si", 0.625, 0.875, 0.2065], ["Si", 0.875, 0.625, 0.2065], ["Si", 0.0, 0.25, 0.1652], ["Si", 0.25, 0.0, 0.1652], ["Si", 0.0, 0.75, 0.1652], ["Si", 0.25, 0.5, 0.1652], ["Si", 0.5, 0.25, 0.1652], ["Si", 0.75, 0.0, 0.1652], ["Si", 0.5, 0.75, 0.1652], ["Si", 0.75, 0.5, 0.1652], ["Si", 0.125, 0.125, 0.1239], ["Si", 0.375, 0.375, 0.1239], ["Si", 0.125, 0.625, 0.1239], ["Si", 0.375, 0.875, 0.1239], ["Si", 0.625, 0.125, 0.1239], ["Si", 0.875, 0.375, 0.1239], ["Si", 0.625, 0.625, 0.1239], ["Si", 0.875, 0.875, 0.1239], ["Si", 0.9968, 0.0021, 0.0827], ["Si", 0.2554, 0.2484, 0.0835], ["Si", 0.9998, 0.5, 0.0847], ["Si", 0.2446, 0.761, 0.0822], ["Si", 0.4972, 0.0005, 0.0796], ["Si", 0.7461, 0.2573, 0.0814], ["Si", 0.508, 0.4962, 0.08], ["Si", 0.7506, 0.7484, 0.0807], ["Si", 0.1288, 0.3762, 0.0462], ["Si", 0.3707, 0.1315, 0.0374], ["Si", 0.1261, 0.8948, 0.0384], ["Si", 0.3677, 0.6252, 0.0447], ["Si", 0.6411, 0.3847, 0.0328], ["Si", 0.8759, 0.132, 0.0427], ["Si", 0.6354, 0.8837, 0.0371], ["Si", 0.883, 0.6223, 0.0414], ["Si", 0.0065, 0.2579, 0.0036], ["Si", 0.2116, 0.0507, 0.9918], ["Si", 0.0233, 0.7395, 0.0033], ["Si", 0.2236, 0.5205, 0.0037], ["Si", 0.5218, 0.2343, 0.9971], ["Si", 0.7427, 0.0373, 0.9953], ["Si", 0.5213, 0.723, 0.0107], ["Si", 0.8277, 0.4741, 0.9898], ["O", 0.7655, 0.5843, 0.8037], ["Ga", 0.4976, 0.2011, 0.9053], ["O", 0.6617, 0.173, 0.8911], ["Al", 0.1801, 0.5427, 0.7878], ["Ga", 0.6957, 0.1356, 0.8352], ["N", 0.6296, 0.783, 0.83], ["O", 0.334, 0.7737, 0.69], ["Al", 0.9349, 0.6653, 0.9236], ["Al", 0.0203, 0.1348, 0.6121], ["O", 0.2556, 0.8031, 0.4583], ["O", 0.4326, 0.2966, 0.8604], ["Al", 0.2969, 0.6174, 0.7004], ["Ga", 0.9078, 0.9444, 0.8174], ["O", 0.3251, 0.3467, 0.5326], ["Al", 0.9818, 0.482, 0.7241], ["O", 0.7865, 0.2601, 0.4601], ["O", 0.4526, 0.246, 0.7755], ["O", 0.9252, 0.2073, 0.8989], ["O", 0.4688, 0.6515, 0.522], ["O", 0.9161, 0.2147, 0.656], ["O", 0.2345, 0.0664, 0.5093], ["O", 0.055, 0.4122, 0.68], ["Al", 0.3514, 0.3119, 0.5833], ["Al", 0.0786, 0.6567, 0.5664], ["O", 0.2639, 0.3791, 0.6252], ["O", 0.1813, 0.4472, 0.4863], ["O", 0.9288, 0.4719, 0.8484], ["Al", 0.1384, 0.4776, 0.6371], ["Ga", 0.7706, 0.2776, 0.6409], ["Al", 0.7679, 0.9765, 0.6341], ["N", 0.5368, 0.9141, 0.6595], ["Ga", 0.5918, 0.5204, 0.698], ["O", 0.1055, 0.6404, 0.8244], ["O", 0.5131, 0.5034, 0.8168], ["O", 0.6534, 0.6302, 0.5942], ["Al", 0.189, 0.68, 0.8709], ["O", 0.9599, 0.4588, 0.4456], ["N", 0.9257, 0.3634, 0.9771], ["O", 0.2069, 0.612, 0.6557], ["Ga", 0.6106, 0.6736, 0.4944], ["O", 0.4313, 0.206, 0.6609], ["O", 0.7821, 0.9276, 0.6851], ["N", 0.7996, 0.9976, 0.8584], ["O", 0.4673, 0.2723, 0.9529], ["O", 0.5759, 0.6313, 0.9779], ["Ga", 0.2789, 0.9744, 0.8986], ["O", 0.69, 0.1277, 0.6331], ["O", 0.9287, 0.4391, 0.5213], ["Al", 0.0031, 0.2974, 0.774], ["O", 0.3411, 0.8854, 0.5407], ["Al", 0.9391, 0.3974, 0.573], ["Ga", 0.4092, 0.3759, 0.6581], ["O", 0.9008, 0.7768, 0.7993], ["O", 0.605, 0.5556, 0.8929], ["Al", 0.2694, 0.0155, 0.5696], ["Ga", 0.6131, 0.6122, 0.8428], ["O", 0.6229, 0.1255, 0.9872], ["Al", 0.1369, 0.1174, 0.8327], ["Ga", 0.7426, 0.0029, 0.7338], ["O", 0.1444, 0.7832, 0.5939], ["Ga", 0.2709, 0.7896, 0.6354], ["N", 0.4126, 0.485, 0.7041], ["O", 0.0463, 0.5118, 0.5931], ["O", 0.4857, 0.3947, 0.6036], ["Ga", 0.0459, 0.0325, 0.7509], ["Al", 0.0484, 0.2422, 0.6858], ["O", 0.7857, 0.384, 0.5945], ["O", 0.8755, 0.7155, 0.876], ["O", 0.0346, 0.247, 0.8241], ["O", 0.2487, 0.8232, 0.8776], ["O", 0.8073, 0.0242, 0.9515], ["O", 0.2757, 0.1213, 0.8097], ["Al", 0.7444, 0.7443, 0.7876], ["Ga", 0.3228, 0.9356, 0.4853], ["O", 0.3057, 0.4497, 0.7986], ["O", 0.0763, 0.4429, 0.7662], ["Al", 0.9294, 0.6263, 0.8332], ["O", 0.0066, 0.9767, 0.4593], ["O", 0.4158, 0.934, 0.7645], ["Al", 0.8039, 0.1011, 0.9061], ["O", 0.4131, 0.0706, 0.88], ["Ga", 0.8984, 0.8027, 0.4962], ["Ga", 0.4407, 0.1046, 0.7446], ["Ga", 0.2902, 0.9016, 0.7254], ["O", 0.0846, 0.6093, 0.9078], ["O", 0.2963, 0.2549, 0.4514], ["N", 0.1039, 0.1601, 0.9746], ["Al", 0.2153, 0.2825, 0.4955], ["Al", 0.7669, 0.7317, 0.5752], ["Ga", 0.6232, 0.8296, 0.6994], ["O", 0.4623, 0.9654, 0.4574], ["N", 0.0612, 0.1931, 0.7368], ["O", 0.1282, 0.6335, 0.9943], ["Al", 0.9746, 0.3331, 0.866], ["O", 0.6178, 0.4533, 0.7482], ["O", 0.3318, 0.1542, 0.5903], ["O", 0.4075, 0.7275, 0.605], ["Ga", 0.0041, 0.8897, 0.5836], ["O", 0.1292, 0.1259, 0.4139], ["Al", 0.361, 0.7282, 0.5535], ["Ga", 0.5612, 0.7763, 0.6249], ["Ga", 0.3341, 0.5104, 0.5065], ["Ga", 0.0577, 0.05, 0.5088], ["O", 0.6225, 0.1217, 0.4266], ["Al", 0.416, 0.1587, 0.8286], ["O", 0.2836, 0.9579, 0.6238], ["O", 0.0563, 0.222, 0.495], ["N", 0.1188, 0.8935, 0.7286], ["O", 0.5564, 0.0593, 0.813], ["O", 0.2867, 0.539, 0.8765], ["O", 0.9456, 0.9284, 0.5302], ["Ga", 0.5541, 0.0826, 0.6652], ["O", 0.7572, 0.2756, 0.8137], ["N", 0.6289, 0.6365, 0.44], ["Ga", 0.451, 0.4158, 0.765], ["O", 0.6812, 0.7936, 0.9241], ["O", 0.149, 0.0893, 0.8859], ["O", 0.2064, 0.638, 0.7447], ["O", 0.8347, 0.7884, 0.4462], ["N", 0.6625, 0.8513, 0.7539], ["Ga", 0.6396, 0.4693, 0.6066], ["O", 0.8726, 0.3793, 0.7471], ["O", 0.2436, 0.6179, 0.5444], ["O", 0.2779, 0.9834, 0.954], ["O", 0.1104, 0.3425, 0.899], ["O", 0.9193, 0.0002, 0.6161], ["Al", 0.6622, 0.6387, 0.9333], ["O", 0.438, 0.4899, 0.462], ["O", 0.8116, 0.5681, 0.9474], ["O", 0.0044, 0.2587, 0.5804], ["O", 0.2596, 0.4638, 0.9602], ["O", 0.7063, 0.8596, 0.6009], ["Ga", 0.0437, 0.539, 0.4884], ["Al", 0.389, 0.448, 0.8465], ["O", 0.1046, 0.0363, 0.5726], ["Al", 0.2955, 0.1032, 0.6498], ["O", 0.6642, 0.4081, 0.6608], ["O", 0.6036, 0.1029, 0.7204], ["O", 0.0639, 0.9939, 0.8091], ["O", 0.8687, 0.0293, 0.7678], ["Ga", 0.7459, 0.4152, 0.7835], ["Al", 0.549, 0.9, 0.7949], ["Al", 0.0792, 0.1924, 0.921], ["O", 0.944, 0.6353, 0.7234], ["O", 0.965, 0.776, 0.9598], ["O", 0.3261, 0.0568, 0.704], ["O", 0.9248, 0.7302, 0.5831], ["Al", 0.183, 0.4777, 0.9152], ["O", 0.7452, 0.7348, 0.5216], ["O", 0.6136, 0.6741, 0.6758], ["Ga", 0.9237, 0.3197, 0.4807], ["Ga", 0.0577, 0.7437, 0.7377], ["Ga", 0.7309, 0.8401, 0.8755], ["O", 0.1406, 0.1592, 0.6503], ["O", 0.1119, 0.6273, 0.4272], ["O", 0.0212, 0.6849, 0.513]]}, "structure_after_r2scan": {"lattice_angstrom": [[10.88, 0.0, 0.0], [0.0, 10.88, 0.0], [0.0, 0.0, 32.92]], "sites_fractional": [["Si", 0.0214, 0.0176, 0.4112], ["Si", 0.2398, 0.2198, 0.4082], ["Si", 0.0185, 0.5146, 0.4025], ["Si", 0.2157, 0.731, 0.4157], ["Si", 0.5176, 0.0134, 0.4152], ["Si", 0.7248, 0.2196, 0.4168], ["Si", 0.5114, 0.53, 0.4216], ["Si", 0.7382, 0.7242, 0.4137], ["Si", 0.1358, 0.3703, 0.3691], ["Si", 0.3819, 0.1149, 0.3699], ["Si", 0.1196, 0.8699, 0.3714], ["Si", 0.3724, 0.6289, 0.3766], ["Si", 0.6186, 0.3767, 0.3795], ["Si", 0.8697, 0.1231, 0.3735], ["Si", 0.6272, 0.8704, 0.3748], ["Si", 0.867, 0.6198, 0.3679], ["Si", 0.9969, 0.2488, 0.3309], ["Si", 0.2492, 0.9946, 0.3301], ["Si", 0.9955, 0.7485, 0.3293], ["Si", 0.2565, 0.5036, 0.3306], ["Si", 0.5016, 0.2531, 0.332], ["Si", 0.7488, 0.9964, 0.3313], ["Si", 0.4976, 0.7509, 0.3323], ["Si", 0.7412, 0.4899, 0.3308], ["Si", 0.125, 0.125, 0.2892], ["Si", 0.375, 0.375, 0.2892], ["Si", 0.125, 0.625, 0.2892], ["Si", 0.375, 0.875, 0.2892], ["Si", 0.625, 0.125, 0.2892], ["Si", 0.875, 0.375, 0.2892], ["Si", 0.625, 0.625, 0.2892], ["Si", 0.875, 0.875, 0.2892], ["Si", 0.0, 0.0, 0.2479], ["Si", 0.25, 0.25, 0.2479], ["Si", 0.0, 0.5, 0.2479], ["Si", 0.25, 0.75, 0.2479], ["Si", 0.5, 0.0, 0.2479], ["Si", 0.75, 0.25, 0.2479], ["Si", 0.5, 0.5, 0.2479], ["Si", 0.75, 0.75, 0.2479], ["Si", 0.125, 0.375, 0.2065], ["Si", 0.375, 0.125, 0.2065], ["Si", 0.125, 0.875, 0.2065], ["Si", 0.375, 0.625, 0.2065], ["Si", 0.625, 0.375, 0.2065], ["Si", 0.875, 0.125, 0.2065], ["Si", 0.625, 0.875, 0.2065], ["Si", 0.875, 0.625, 0.2065], ["Si", 0.0, 0.25, 0.1652], ["Si", 0.25, 0.0, 0.1652], ["Si", 0.0, 0.75, 0.1652], ["Si", 0.25, 0.5, 0.1652], ["Si", 0.5, 0.25, 0.1652], ["Si", 0.75, 0.0, 0.1652], ["Si", 0.5, 0.75, 0.1652], ["Si", 0.75, 0.5, 0.1652], ["Si", 0.125, 0.125, 0.1239], ["Si", 0.375, 0.375, 0.1239], ["Si", 0.125, 0.625, 0.1239], ["Si", 0.375, 0.875, 0.1239], ["Si", 0.625, 0.125, 0.1239], ["Si", 0.875, 0.375, 0.1239], ["Si", 0.625, 0.625, 0.1239], ["Si", 0.875, 0.875, 0.1239], ["Si", 0.9971, 0.001, 0.0828], ["Si", 0.2556, 0.2483, 0.0838], ["Si", 0.0002, 0.4998, 0.0849], ["Si", 0.2444, 0.7601, 0.0823], ["Si", 0.4966, 0.0003, 0.0798], ["Si", 0.7459, 0.256, 0.0814], ["Si", 0.5086, 0.4953, 0.0803], ["Si", 0.7511, 0.7473, 0.0811], ["Si", 0.1282, 0.3745, 0.0465], ["Si", 0.3694, 0.1304, 0.0375], ["Si", 0.1251, 0.893, 0.0382], ["Si", 0.366, 0.6222, 0.045], ["Si", 0.6403, 0.3836, 0.0324], ["Si", 0.8755, 0.1305, 0.043], ["Si", 0.6354, 0.8825, 0.0376], ["Si", 0.8823, 0.6214, 0.0416], ["Si", 0.0056, 0.2565, 0.0045], ["Si", 0.2111, 0.0483, 0.993], ["Si", 0.023, 0.7365, 0.0039], ["Si", 0.2225, 0.5178, 0.0041], ["Si", 0.5209, 0.2322, 0.9981], ["Si", 0.741, 0.0354, 0.9967], ["Si", 0.522, 0.719, 0.0122], ["Si", 0.8245, 0.4706, 0.9921], ["O", 0.7592, 0.5756, 0.8036], ["Ga", 0.4928, 0.1952, 0.9062], ["O", 0.6562, 0.1649, 0.8912], ["Al", 0.1762, 0.5343, 0.7877], ["Ga", 0.6911, 0.1261, 0.8358], ["N", 0.6244, 0.7752, 0.8303], ["O", 0.3306, 0.7654, 0.6899], ["Al", 0.9309, 0.6582, 0.925], ["Al", 0.021, 0.1259, 0.6121], ["O", 0.2544, 0.7873, 0.4599], ["O", 0.429, 0.2895, 0.8603], ["Al", 0.297, 0.6075, 0.6998], ["Ga", 0.9035, 0.9358, 0.8179], ["O", 0.3193, 0.3463, 0.5326], ["Al", 0.979, 0.4729, 0.7237], ["O", 0.7858, 0.2531, 0.461], ["O", 0.4467, 0.2366, 0.7757], ["O", 0.9208, 0.2006, 0.899], ["O", 0.4726, 0.6443, 0.5233], ["O", 0.9126, 0.2042, 0.6572], ["O", 0.2292, 0.0454, 0.5097], ["O", 0.0526, 0.4027, 0.6799], ["Al", 0.3484, 0.3058, 0.5824], ["Al", 0.078, 0.6502, 0.566], ["O", 0.2621, 0.37, 0.6252], ["O", 0.1799, 0.4504, 0.4849], ["O", 0.9245, 0.4618, 0.8462], ["Al", 0.1361, 0.4685, 0.6369], ["Ga", 0.77, 0.2678, 0.6399], ["Al", 0.7697, 0.9679, 0.6347], ["N", 0.5354, 0.9015, 0.6605], ["Ga", 0.5912, 0.5072, 0.6985], ["O", 0.1014, 0.6317, 0.8244], ["O", 0.5069, 0.4993, 0.8168], ["O", 0.6549, 0.6226, 0.5957], ["Al", 0.1841, 0.6723, 0.8713], ["O", 0.956, 0.454, 0.4447], ["N", 0.9237, 0.3623, 0.9781], ["O", 0.205, 0.6013, 0.656], ["Ga", 0.6099, 0.67, 0.4934], ["O", 0.431, 0.1961, 0.6596], ["O", 0.7805, 0.9188, 0.6858], ["N", 0.7954, 0.99, 0.8588], ["O", 0.4647, 0.2679, 0.9534], ["O", 0.5732, 0.6265, 0.979], ["Ga", 0.2738, 0.9674, 0.8999], ["O", 0.6891, 0.117, 0.6337], ["O", 0.9302, 0.4349, 0.521], ["Al", 0.9999, 0.2895, 0.7742], ["O", 0.3479, 0.8777, 0.5415], ["Al", 0.9387, 0.3913, 0.5722], ["Ga", 0.4078, 0.3657, 0.6577], ["O", 0.8942, 0.7684, 0.8008], ["O", 0.6012, 0.5482, 0.8937], ["Al", 0.2686, 0.0073, 0.5682], ["Ga", 0.6073, 0.6051, 0.8437], ["O", 0.6218, 0.1236, 0.9874], ["Al", 0.1324, 0.1078, 0.8333], ["Ga", 0.7389, 0.9952, 0.7342], ["O", 0.1443, 0.7753, 0.5946], ["Ga", 0.272, 0.7837, 0.6349], ["N", 0.4119, 0.4736, 0.704], ["O", 0.0455, 0.5052, 0.5931], ["O", 0.4836, 0.3869, 0.6033], ["Ga", 0.0422, 0.0235, 0.7512], ["Al", 0.0458, 0.2327, 0.6859], ["O", 0.7838, 0.3753, 0.594], ["O", 0.8714, 0.7062, 0.8769], ["O", 0.0314, 0.238, 0.8242], ["O", 0.2437, 0.8161, 0.8781], ["O", 0.8044, 0.0189, 0.9524], ["O", 0.2714, 0.111, 0.8103], ["Al", 0.7394, 0.7353, 0.7883], ["Ga", 0.3227, 0.9214, 0.4851], ["O", 0.3017, 0.4406, 0.7982], ["O", 0.0742, 0.4341, 0.7656], ["Al", 0.9256, 0.619, 0.8339], ["O", 0.9983, 0.9732, 0.4581], ["O", 0.4122, 0.9254, 0.7647], ["Al", 0.7991, 0.0952, 0.9071], ["O", 0.4074, 0.0652, 0.8808], ["Ga", 0.8964, 0.8002, 0.4962], ["Ga", 0.4386, 0.0959, 0.745], ["Ga", 0.2888, 0.8954, 0.7247], ["O", 0.0794, 0.6011, 0.9077], ["O", 0.2943, 0.2509, 0.4523], ["N", 0.1022, 0.157, 0.9754], ["Al", 0.2106, 0.2899, 0.4944], ["Al", 0.7674, 0.7249, 0.5754], ["Ga", 0.6233, 0.8185, 0.7001], ["O", 0.4592, 0.9579, 0.4569], ["N", 0.0574, 0.184, 0.7372], ["O", 0.1285, 0.6313, 0.9944], ["Al", 0.9714, 0.3253, 0.8661], ["O", 0.6147, 0.4382, 0.7486], ["O", 0.3285, 0.1479, 0.5893], ["O", 0.4081, 0.7179, 0.6057], ["Ga", 0.0056, 0.8839, 0.5834], ["O", 0.1266, 0.1237, 0.4165], ["Al", 0.3637, 0.7207, 0.5539], ["Ga", 0.5621, 0.7664, 0.6249], ["Ga", 0.3327, 0.5101, 0.5057], ["Ga", 0.0564, 0.0449, 0.5059], ["O", 0.6191, 0.1179, 0.4282], ["Al", 0.4106, 0.1498, 0.8297], ["O", 0.2883, 0.9508, 0.6235], ["O", 0.0574, 0.2198, 0.4959], ["N", 0.117, 0.8867, 0.728], ["O", 0.5512, 0.0505, 0.8136], ["O", 0.2817, 0.5313, 0.8762], ["O", 0.949, 0.9239, 0.5301], ["Ga", 0.5515, 0.0709, 0.6651], ["O", 0.7519, 0.2654, 0.8136], ["N", 0.6272, 0.6334, 0.4394], ["Ga", 0.4467, 0.4054, 0.7647], ["O", 0.6744, 0.7867, 0.9241], ["O", 0.1432, 0.0812, 0.8865], ["O", 0.2063, 0.6287, 0.7445], ["O", 0.8307, 0.7842, 0.447], ["N", 0.6589, 0.8437, 0.7547], ["Ga", 0.6379, 0.4603, 0.6061], ["O", 0.8697, 0.3718, 0.7474], ["O", 0.2435, 0.6141, 0.5445], ["O", 0.2766, 0.9798, 0.9547], ["O", 0.1065, 0.3354, 0.899], ["O", 0.9197, 0.9919, 0.6169], ["Al", 0.6583, 0.6315, 0.9344], ["O", 0.4388, 0.4869, 0.4626], ["O", 0.8079, 0.5638, 0.9484], ["O", 0.0003, 0.2526, 0.5821], ["O", 0.2569, 0.4601, 0.9605], ["O", 0.7066, 0.8512, 0.6021], ["Ga", 0.0418, 0.5417, 0.4852], ["Al", 0.3841, 0.4404, 0.8463], ["O", 0.106, 0.0289, 0.575], ["Al", 0.2946, 0.0966, 0.6482], ["O", 0.6614, 0.3975, 0.6604], ["O", 0.5996, 0.0928, 0.7205], ["O", 0.0597, 0.9846, 0.8093], ["O", 0.8657, 0.0191, 0.7679], ["Ga", 0.7437, 0.4063, 0.7843], ["Al", 0.5444, 0.8917, 0.7954], ["Al", 0.0749, 0.1856, 0.9219], ["O", 0.9448, 0.627, 0.7224], ["O", 0.9644, 0.7708, 0.96], ["O", 0.3263, 0.0497, 0.7035], ["O", 0.9251, 0.7247, 0.5835], ["Al", 0.1785, 0.4705, 0.9158], ["O", 0.7433, 0.7301, 0.5223], ["O", 0.6121, 0.6623, 0.6778], ["Ga", 0.923, 0.3169, 0.4801], ["Ga", 0.0617, 0.7337, 0.734], ["Ga", 0.7272, 0.8321, 0.876], ["O", 0.1394, 0.1505, 0.6509], ["O", 0.105, 0.623, 0.4274], ["O", 0.0186, 0.6812, 0.5133]]}, "definitions": "The barrier for holes is the channel's valence edge less the insulator's, and that for electrons is the insulator's conduction edge less the channel's. By our own rule, the glass's valence edge passes over one filled level for every 20 anions, which in oxides usually puts it 0.2 to 0.7 eV under the highest, and with nitrogen can put it further. Its conduction edge passes over up to as many empty levels that are spread over fewer than ten atoms.", "notes_on_the_results": {"why_null": "Most of this design's stacks have no gap, so charge can cross their interfaces and pin the line-up. The mean barriers are left null, as are those of each stack with no gap."}, "run_times": ["r²SCAN and HSE06 on the channel's crystal in our DFT code (8 atoms): 26 s on 16 vCPUs (Intel Xeon).", "melt, quench and vibrations of the glass with PET-MAD, 6 runs (126 atoms): 3,796 to 3,954 s each on 4 vCPUs (AMD EPYC).", "r²SCAN relaxation of the glass in our DFT code, 6 runs (126 atoms): 141 to 302 s each on 16 vCPUs (AMD EPYC).", "levels of the glass in our DFT code, once with HSE06 and twice with dielectric-dependent PBE0, 6 runs (126 atoms): 407 to 602 s each on 16 vCPUs (AMD EPYC).", "melt and quench of the insulator on the channel with PET-MAD, 10 runs (244 atoms): 1,131 to 1,887 s each on 16 vCPUs (AMD EPYC, Intel Xeon).", "r²SCAN relaxation of the stack in our DFT code, 10 runs (244 atoms): 132 to 351 s each on 16 vCPUs (AMD EPYC, Intel Xeon)."]}